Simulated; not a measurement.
{"formula": "SrCa5Zn4", "space_group": "P4/mmm", "property": "electric field gradients and quadrupole couplings", "method": {"name": "r²SCAN", "program": "dft", "known_error": "In our tests on 74 crystals, 83 quadrupole couplings of various elements lay typically 10% from the measured ones, and within 25% four times in five, though small ones can be far off."}, "caution": "Some of these results are doubtful; see the notes after them.", "values": {"sites": null}, "structure": {"cell": {"a": 3.715, "c": 20.902}, "sites": [["Sr", "1a", 0, 0, 0], ["Ca", "1d", 0.5, 0.5, 0.5], ["Ca", "2h", 0.5, 0.5, 0.1567], ["Ca", "2h", 0.5, 0.5, 0.3278], ["Zn", "2g", 0, 0, 0.2403], ["Zn", "2g", 0, 0, 0.4141]], "relaxed_in": "r²SCAN", "starting_structure": "a calculated one from the Alexandria database"}, "ground_state": {"method": "r²SCAN", "program": "dft", "energy_above_hull_meV_per_atom": 30, "magnetic_order": "none"}, "notes_on_the_results": {"notes": ["The gradients are for atoms at rest. Vzz is the tensor's principal value of largest size, in 10²¹ V/m², and η its asymmetry. C_Q is the size of eQVzz/h, for ⁶⁷Zn, which has spin 5/2 and Q = +122 mb (Stone, IAEA, INDC(NDS)-0833, 2021). A site's number counts its element's sites in the structure's order. None is given as a value, since a gradient at Zn didn't settle.", "The gradient at Zn1 didn't settle, since its Vzz of about +0.24 changes by 0.09 on a coarser mesh of k-points.", "The gradient at Zn2 didn't settle, since its Vzz of about +0.05 changes by 0.10 on a coarser mesh of k-points.", "Vzz at other sites: Sr −4.21, Ca1 +0.36, Ca2 +0.15, Ca3 +0.32.", "At another element's site that isn't called unsure, a coarser mesh of k-points may change the gradient by up to a quarter, or by 0.04 × 10²¹ V/m² where it is small."]}, "run_times": {"this_property": ["r²SCAN single point with electric field gradients, 2 runs (10 atoms): 10 s (676 k-points) and 20 s (1,452 k-points) on 16 vCPUs (AMD EPYC)."]}}